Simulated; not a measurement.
{"formula": "Ti2Bi", "space_group": "I4/mmm", "property": "surface energy and work function", "of": {"face": "(1 0 3)", "termination": "half a plane of Ti, with Ti at 0.34 Å and Bi at 1.41 Å beneath it as cut"}, "method": {"name": "r²SCAN on a slab", "program": "dft", "known_error": "In our r²SCAN tests on four faces of Fe and Ni, work functions were 0.25 to 1.0 eV too low, and Fe's mean surface energy matched measurement; other magnets' are untested."}, "notes": ["Those differ slightly, which adds to the error of any difference between the runs, and can by itself fail a check.", "The slab was started in the crystal's magnetic order, and no other was tried at the face.", "The surface stress is rough: in our test on one face of a metal, it went from 0.8 to 1.9 N/m with the mesh and the thickness.", "The moments are sizes, for each element's outermost atoms, however deep those lie. Each is within a sphere whose radius is about 0.4 of its atom's shortest bond, so a change in that bond at the face changes the value by that alone.", "The cut leaves half of one plane on each side, and a face that ends in a whole plane can have very different values.", "The cut breaks 24.4 Ti–Bi (2.99 to 3.07 Å) and 9.8 Ti–Ti (2.82 to 3.06 Å) bonds per nm², for the two new faces together.", "The slab is bare and stoichiometric. A learned potential (PET-OMat) chose its cut and starting positions, from which r²SCAN relaxed it. A reconstruction may have been missed, and no other thickness was tried.", "The values leave out spin–orbit coupling.", "The remaining notes are on the crystal's structure and ground state.", "r²SCAN can give a metal moments that are too large, or that the real one lacks, and can choose the wrong order."], "caution": "Some of these results are doubtful; see the notes after them.", "structure": {"cell": {"a": 4.329, "c": 13.799}, "sites": [["Ti", "4c", 0, 0.5, 0], ["Ti", "4e", 0, 0, 0.1312], ["Bi", "4e", 0, 0, 0.3505]], "relaxed_in": "r²SCAN", "starting_structure": "a calculated one from the Materials Project", "slab": {"atoms": 96, "thickness_A": 12.6, "surface_cell": {"a": 9.72, "b": 17.32, "gamma": 102.9}}}, "values": {"surface_energy_J_per_m2": 1.26, "work_function_eV": 3.47, "tensile_surface_stress_averaged_over_directions_N_per_m": 0.6, "outer_atoms_move_out_from_slab_middle_A": {"Ti": {"least": -0.61, "greatest": -0.31}}, "moment_within_spheres_of_topmost_atoms_μB": {"Ti": 0.71}, "their_moment_within_spheres_in_the_crystal_μB": {"Ti": 0.0}}, "ground_state": {"method": "r²SCAN", "program": "dft", "energy_above_hull_meV_per_atom": 0, "magnetic_order": "antiferromagnetic"}, "notes_on_the_results": {"notes": ["Relaxing forms new Ti–Ti bonds of 2.46 Å in place of severed ones.", "It moves Ti atoms by up to 2.1 Å, so the values are of a face that has rearranged, and may no longer end as it was cut."]}, "run_times": {"this_property": ["The learned potential PET-OMat, first guess at the structure, which DFT may not use (12 atoms): 9 s on 4 vCPUs (Intel Xeon).", "The learned potential PET-OMat, screening and relaxations of candidate slabs, 3 runs (at most 96 atoms): from 97 s (1 face) to 4.2 min (12 faces) on 16 vCPUs, summing to 8.0 min.", "r²SCAN relaxation in a fixed cell, 2 runs (spin-polarised, cell with vacuum): 66 s (24 atoms, 36 k-points, 5 steps) and 8.9 min (36 atoms, 25 k-points, 9 steps) on 16 vCPUs (AMD EPYC).", "r²SCAN single point, 4 runs (spin-polarised): from 56 s (24 atoms, 81 k-points, cell with vacuum) to 6.1 min (36 atoms, 56 k-points, cell with vacuum) on 16 vCPUs (AMD EPYC), summing to 10 min.", "r²SCAN relaxation in a fixed cell (36 atoms, 25 k-points, spin-polarised, cell with vacuum, 12 steps): 88 min on 16 vCPUs (AMD EPYC).", "r²SCAN relaxation in a fixed cell (36 atoms, 25 k-points, spin-polarised, cell with vacuum, 10 steps): 3.0 h on 32 vCPUs (AMD EPYC).", "r²SCAN single point (36 atoms, 56 k-points, spin-polarised, cell with vacuum): 34 min on 16 vCPUs (AMD EPYC).", "r²SCAN relaxation in a fixed cell, with its SCF unconverged, 3 runs (spin-polarised, cell with vacuum): from 57 min (36 atoms, 25 k-points, 3 steps) to 2.8 h (48 atoms, 20 k-points) on 16 vCPUs (AMD EPYC), summing to 5.1 h.", "r²SCAN single point, 2 runs (spin-polarised): 4.5 min (36 atoms, 56 k-points, cell with vacuum) and 9.4 min (24 atoms, 504 k-points) on 16 vCPUs (AMD EPYC).", "r²SCAN single point (96 atoms, 24 k-points, spin-polarised, cell with vacuum): 14 min on 32 vCPUs (Intel Xeon).", "r²SCAN relaxation in a fixed cell, out of memory (48 atoms, 20 k-points, spin-polarised, cell with vacuum): 4 s on 32 vCPUs (AMD EPYC).", "r²SCAN relaxation in a fixed cell (96 atoms, 12 k-points, spin-polarised, cell with vacuum, 9 steps): 20 min on 32 vCPUs (AMD EPYC).", "Together these used 238 vCPU-hours.", "These runs were for 6 cuts of its faces together."]}}